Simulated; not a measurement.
{"material": "amorphous Al₉₄Te₆ oxide", "family": "optical oxide films and glasses", "design": {"base": "Al", "second": "Te", "second_percent": 6, "third": null, "third_percent": 0, "fourth": null, "fourth_percent": 0}, "nominal_atomic_percent": {"Al": 37.15, "O": 60.47, "Te": 2.37}, "method": "One cell of this glass, which learned potentials quenched from the melt and DFT then relaxed. One cell's values scatter about the glass's. Springs kept the hot anions from pairing. So fast a quench leaves more disorder than a real glass has, and the composition may really crystallise or unmix. VASP then calculated the cells in r²SCAN+rVV10 at one k-point, without spin. A cell counts as relaxed if no force is over 0.15 eV/Å. A learned potential proposes how the ions follow a strain or a field, and directions in which it slides are pinned. That can leave one cell's modulus a fifth too high. The moduli are Voigt's averages, an upper bound. Neighbours are counted within 1.32 times the cation's usual distance to its three nearest anions, and their means are over the cations. The mean bond length averages each kind of bond's median. The formation energy is from the elements' crystals and molecules, whose runs had their own cutoff and k-meshes, with no correction. The electrons' responses are plain r²SCAN's. The spectrum is of independent electrons on a finer mesh, with the empty bands raised by HSE06's shift. Tauc's line is fitted where α is 30,000 to 100,000 per cm, and no gap is given where it ends well below the cells' lowest transitions. The index is at 633 nm, from ε∞ in a finite field, with that spectrum's dispersion.", "check_against_measurements": {"summary": "Against measurements on dense films and bulk glasses of oxides and oxynitrides, this method's mean error, and its root-mean-square error in a change, were: density 1% low and 5% (45 cases); Young's modulus 18% low and 21% (29 cases); index 1% high and 3% (34 cases); dielectric constant κ 3% low and 37% (76 cases); Tauc gap 13% low and 23% (31 cases, and 1 with no value). Over amorphous materials of all sorts, they were 1% high and 2% for 50 bond lengths, and 1% high and 13% for 53 coordination numbers. No formation energy or thermal conductivity was compared.", "properties": {"density": {"bar": "met", "least_change_taken_as_resolved": "12%"}, "Young's modulus": {"bar": "missed, with an error in a change of 21% (23% among films), against a bar of 11% and 64% for predicting no change", "least_change_taken_as_resolved": "26%"}, "refractive index": {"bar": "missed, with an error in a change of 4.1% among films, against a bar of 3.5% and 19% for predicting no change", "least_change_taken_as_resolved": "7%"}, "dielectric constant κ": {"bar": "missed, with an error in a change of 37% (45% among films), against a bar of 15% and 90% for predicting no change", "least_change_taken_as_resolved": "57%"}, "Tauc gap": {"bar": "missed, with an error in a change of 23%, against a bar of 9% and 39% for predicting no change", "least_change_taken_as_resolved": "26%"}, "mean bond length": {"bar": "missed, with an error in a change of 2.7% among films, against a bar of 2% and 22% for predicting no change", "least_change_taken_as_resolved": "4%"}, "mean coordination number": {"bar": "missed, with an error in a change of 13% (15% among films), against a bar of 10% and 69% for predicting no change", "least_change_taken_as_resolved": "17%"}}}, "atoms_in_the_cell": {"Al": 38, "O": 61, "Te": 2}, "density_g_per_cm3": 3.41, "youngs_modulus_gpa": 177.39, "mean_coordination": 4.6, "mean_bond_length_angstrom": 1.823, "formation_energy_ev_per_atom": -3.109, "static_dielectric_constant": 8.79, "refractive_index": 1.726, "tauc_gap_ev": 5.628, "bulk_modulus_gpa": 137.968, "shear_modulus_gpa": 68.985, "electronic_dielectric_constant": 2.923, "hse06_gap_between_levels_at_gamma_ev": 5.436, "failures": [], "structure_from_the_learned_potential": {"cubic_cell_side_angstrom": 10.326, "positions_angstrom": {"Al": [[6.224, 4.068, 2.357], [9.741, 3.659, 4.709], [3.395, 6.07, 4.723], [5.059, 3.711, 9.808], [6.28, 10.236, 5.055], [3.957, 0.948, 5.972], [3.578, 9.805, 1.152], [6.228, 0.738, 2.177], [5.535, 7.969, 6.527], [0.3, 2.847, 9.01], [1.88, 8.295, 9.462], [5.447, 5.289, 7.292], [2.316, 8.179, 6.807], [0.6, 3.208, 2.089], [9.088, 5.883, 2.477], [5.498, 0.517, 8.904], [6.673, 5.945, 4.825], [3.118, 9.314, 4.234], [7.496, 7.999, 3.638], [8.417, 9.096, 0.747], [8.48, 4.599, 7.387], [0.47, 0.628, 0.961], [9.843, 7.708, 8.35], [3.249, 2.03, 1.04], [1.153, 0.961, 4.185], [10.294, 8.684, 2.934], [4.805, 7.448, 2.2], [6.734, 2.728, 4.515], [0.672, 5.291, 10.119], [3.249, 4.679, 2.124], [9.154, 9.701, 5.656], [7.751, 9.495, 7.886], [2.513, 3.557, 5.047], [0.917, 5.417, 6.942], [3.314, 2.613, 8.041], [1.91, 7.002, 1.748], [4.882, 8.045, 9.233], [1.161, 0.361, 7.352]], "O": [[2.206, 5.152, 5.807], [2.538, 9.925, 6.591], [0.211, 0.462, 5.784], [5.962, 9.177, 7.994], [7.437, 5.077, 1.663], [4.77, 9.43, 5.563], [2.453, 8.376, 0.782], [4.394, 1.177, 7.749], [3.438, 2.828, 9.844], [5.578, 6.859, 8.044], [9.045, 8.963, 4.1], [4.023, 8.981, 2.696], [3.236, 2.606, 6.25], [2.381, 3.114, 2.095], [0.87, 9.391, 8.546], [7.433, 0.267, 0.914], [3.231, 7.913, 8.363], [0.975, 4.54, 8.492], [4.53, 0.994, 1.697], [6.988, 4.914, 6.505], [9.112, 8.685, 7.067], [6.639, 9.821, 3.393], [1.522, 1.914, 8.114], [4.882, 6.176, 5.76], [2.974, 0.797, 4.405], [0.392, 7.014, 2.611], [8.912, 3.136, 8.395], [1.0, 2.776, 4.612], [7.409, 0.758, 8.655], [9.96, 4.344, 3.04], [8.467, 8.614, 9.391], [7.604, 0.014, 6.166], [9.824, 4.667, 6.19], [3.335, 6.497, 2.763], [0.382, 3.501, 0.356], [8.286, 6.271, 4.01], [3.503, 4.423, 3.894], [0.29, 1.503, 2.512], [8.371, 2.689, 4.968], [8.802, 6.058, 8.397], [2.059, 5.459, 0.939], [6.195, 4.36, 4.084], [2.209, 0.621, 0.753], [5.1, 7.27, 0.495], [8.129, 7.818, 1.909], [6.911, 7.788, 5.475], [9.874, 1.241, 9.876], [6.681, 4.556, 9.419], [5.956, 6.966, 3.351], [4.594, 9.709, 9.992], [0.684, 7.051, 9.631], [9.418, 5.688, 0.63], [0.873, 7.162, 7.077], [6.67, 2.367, 2.682], [5.589, 1.541, 5.142], [4.465, 4.123, 8.126], [1.367, 9.516, 3.584], [5.877, 2.097, 9.871], [10.056, 9.438, 1.33], [2.834, 7.736, 5.147], [4.798, 4.216, 1.292]], "Te": [[7.611, 6.06, 10.217], [7.943, 2.018, 9.989]]}}, "structure_relaxed_by_dft": {"cubic_cell_side_angstrom": 10.319, "positions_angstrom": {"Al": [[6.221, 4.072, 2.357], [9.737, 3.654, 4.705], [3.392, 6.068, 4.718], [5.065, 3.701, 9.801], [6.269, 10.224, 5.053], [3.947, 0.939, 5.97], [3.586, 9.798, 1.155], [6.232, 0.735, 2.17], [5.526, 7.962, 6.531], [0.301, 2.845, 9.005], [1.877, 8.299, 9.459], [5.432, 5.282, 7.275], [2.303, 8.185, 6.796], [0.595, 3.206, 2.084], [9.078, 5.889, 2.475], [5.507, 0.509, 8.899], [6.672, 5.945, 4.825], [3.108, 9.31, 4.232], [7.484, 7.996, 3.64], [8.413, 9.085, 0.745], [8.473, 4.602, 7.391], [0.473, 0.618, 0.951], [9.836, 7.697, 8.341], [3.254, 2.029, 1.05], [1.151, 0.964, 4.172], [10.278, 8.679, 2.935], [4.797, 7.438, 2.206], [6.731, 2.718, 4.507], [0.664, 5.292, 10.11], [3.246, 4.678, 2.116], [9.144, 9.713, 5.647], [7.752, 9.485, 7.877], [2.524, 3.546, 5.032], [0.915, 5.409, 6.926], [3.317, 2.604, 8.04], [1.904, 7.005, 1.747], [4.879, 8.036, 9.232], [1.15, 0.368, 7.344]], "O": [[2.205, 5.142, 5.793], [2.525, 9.93, 6.573], [0.209, 0.48, 5.775], [5.964, 9.16, 7.995], [7.419, 5.108, 1.672], [4.761, 9.425, 5.572], [2.454, 8.373, 0.784], [4.396, 1.164, 7.745], [3.447, 2.813, 9.839], [5.557, 6.844, 8.042], [9.029, 8.963, 4.098], [4.017, 8.973, 2.699], [3.228, 2.599, 6.251], [2.375, 3.115, 2.089], [0.872, 9.391, 8.54], [7.435, 0.264, 0.912], [3.227, 7.932, 8.354], [0.969, 4.542, 8.482], [4.532, 0.994, 1.701], [6.984, 4.915, 6.506], [9.124, 8.696, 7.058], [6.625, 9.808, 3.39], [1.527, 1.915, 8.114], [4.88, 6.177, 5.752], [2.972, 0.802, 4.392], [0.383, 7.009, 2.607], [8.899, 3.129, 8.393], [1.002, 2.78, 4.598], [7.418, 0.756, 8.648], [9.949, 4.343, 3.036], [8.468, 8.609, 9.382], [7.59, 0.011, 6.164], [9.812, 4.655, 6.185], [3.324, 6.495, 2.763], [0.381, 3.504, 0.353], [8.282, 6.274, 4.015], [3.509, 4.421, 3.884], [0.29, 1.497, 2.502], [8.374, 2.666, 4.944], [8.798, 6.06, 8.393], [2.048, 5.457, 0.944], [6.205, 4.356, 4.086], [2.213, 0.619, 0.761], [5.1, 7.261, 0.503], [8.128, 7.808, 1.913], [6.899, 7.785, 5.472], [9.874, 1.245, 9.866], [6.7, 4.538, 9.44], [5.947, 6.962, 3.357], [4.61, 9.699, 9.995], [0.683, 7.052, 9.633], [9.397, 5.68, 0.623], [0.877, 7.149, 7.079], [6.666, 2.369, 2.673], [5.58, 1.537, 5.135], [4.472, 4.109, 8.118], [1.358, 9.509, 3.584], [5.89, 2.091, 9.859], [10.049, 9.427, 1.328], [2.831, 7.732, 5.141], [4.796, 4.212, 1.288]], "Te": [[7.602, 6.051, 10.222], [7.944, 2.015, 9.976]]}}, "run_times": ["melt and quench on the learned potential PET-MAD-S 1.6 (with VASP's single points, to correct its pressure), 6 runs (99 to 101 atoms): 6,339 to 8,358 s each on 4 vCPUs (AMD EPYC).", "r²SCAN+rVV10 relaxation in VASP, 6 runs (99 to 101 atoms): 328 to 1,816 s each on 16 vCPUs (AMD EPYC).", "r²SCAN response to a field in VASP, 4 runs (99 to 101 atoms): 599 to 910 s each on 16 vCPUs (AMD EPYC).", "r²SCAN+rVV10 force constants in VASP, 4 runs (99 to 101 atoms): 339 to 673 s each on 16 vCPUs (AMD EPYC).", "r²SCAN+rVV10 elastic constants in VASP, 6 runs (99 to 101 atoms): 600 to 800 s each on 16 vCPUs (AMD EPYC).", "HSE06 levels in VASP, 4 runs (99 to 101 atoms): 74 to 117 s each on 16 vCPUs (AMD EPYC, Intel Xeon).", "r²SCAN optical spectrum in VASP, 4 runs (99 to 101 atoms): 341 to 691 s each on 16 vCPUs (AMD EPYC)."]}